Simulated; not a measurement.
{"formula": "YFeCuSi2", "space_group": "I-4m2", "property": "electric field gradients and quadrupole couplings", "method": {"name": "r²SCAN", "program": "dft", "known_error": "In our tests on 74 crystals, none a known magnet or with a U, 83 quadrupole couplings lay typically 10% from the measured ones, but small ones can be far off, and in four salts with nearly degenerate d orbitals Fe's Mössbauer splittings were mostly 1.6 to 3 times too large."}, "notes": ["The gradients are for atoms at rest. Vzz is the tensor's principal value of largest size. A coupling is the size of eQVzz/h, for the isotope's tabulated quadrupole moment Q (Stone, IAEA, INDC(NDS)-0833, 2021).", "The gradients are those of the magnetic state, whose order, uneven filling of the orbitals or slight distortion can give a site a gradient or an asymmetry that the structure's symmetry forbids. Where it makes a site's atoms differ, the largest is given. An NQR line leaves out the hyperfine field of that order, which would split it.", "The remaining notes are on the crystal's structure and ground state.", "r²SCAN puts the magnetic metals Cr, Fe and Co too low in energy beside many of their compounds, so one that has been made can seem unstable, most of all where that element is among its competing phases.", "r²SCAN can give a metal moments that are too large, or that the real one lacks, and can choose the wrong order."], "caution": "Some of these results are doubtful; see the notes after them.", "structure": {"cell": {"a": 3.986, "c": 9.792}, "sites": [["Y", "2a", 0, 0, 0], ["Fe", "2c", 0, 0.5, 0.25], ["Cu", "2d", 0, 0.5, 0.75], ["Si", "4e", 0, 0, 0.3764]], "relaxed_in": "r²SCAN", "starting_structure": "a calculated one from the Open Quantum Materials Database"}, "values": {"sites": {"Y": {"Vzz_1e21_V_per_m2": -1.21, "asymmetry": 0.27}, "Fe": {"Vzz_1e21_V_per_m2": -1.09, "asymmetry": 0.52}, "Cu": {"Vzz_1e21_V_per_m2": 0.61, "asymmetry": 0.26, "Vzz_axis": "along c", "isotope": "63Cu", "quadrupole_coupling_size_MHz": 3.24, "highest_NQR_line_MHz": 1.64}, "Si": {"Vzz_1e21_V_per_m2": -2.14, "asymmetry": 0.87}}}, "ground_state": {"method": "r²SCAN", "program": "dft", "energy_above_hull_meV_per_atom": 22, "magnetic_order": "antiferromagnetic"}, "notes_on_the_results": {"notes": ["By Löwdin's projections, Cu's d orbitals hold 9.67 electrons, and dxy + dx²−y² − (dxz + dyz)/2 − dz² is −0.01, with z along the axis of Vzz. These counts move charge from anions to cations, so they compare only between sites with like neighbours, and to about 0.03 electron. A positive imbalance makes Vzz more positive, but uneven p orbitals, which aren't counted, often outweigh it.", "At Y, Fe and Si, a coarser mesh of k-points may change the gradient by up to a quarter, or by 0.04 × 10²¹ V/m² where it is small.", "Where the asymmetry is near 1, Vzz's sign and axis say little."]}, "run_times": {"this_property": ["r²SCAN single point with electric field gradients, 2 runs (10 atoms, spin-polarised): 99 s (1,344 k-points) and 2.0 min (2,640 k-points) on 16 vCPUs (AMD EPYC).", "r²SCAN single point (10 atoms, 560 k-points, spin-polarised): 60 s on 16 vCPUs (AMD EPYC).", "Together these used 75 vCPU-minutes."]}}